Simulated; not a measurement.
{"what": "The passage of one Mo atom through graphene with a Stone–Wales defect.", "series": ["Metals through graphene with a Stone–Wales defect (the metal changes)", "Mo through openings in graphene (the opening changes)", "Mo through sheets with a Stone–Wales defect (the sheet changes)"], "method": "Plane-wave PAW DFT in our DFT code, with a smooth cutoff about 450 eV, Gaussian smearing of 0.05 eV, a dipole correction and a search for lower electronic states at each minimum and top. Structures, and every value that names no other method, are from r²SCAN+rVV10 on a shifted 2×2 k-mesh, at its own lattice constant. The values of HSE06+rVV10, rev-vdW-DF2, RPBE are single points at those structures, and not their own minima or saddles. HSE06's rVV10 has our DFT code's own fitted damping. RPBE has no dispersion. Each value under energies includes the change that r²SCAN+rVV10 gave on a shifted 4×4 k-mesh. The periodic cell is neutral, with one guest, and the sheet free-standing, with no substrate, metal film or field. Energies are static, with no zero-point or thermal terms, and with collinear spin and no spin–orbit coupling.", "search": "The learned potential PET-MAD-S 1.6 proposed the structures: it dropped the atom on up to ten spots of each face (or of one, where they're alike) and put it at 16 random places in the sheet, all within 2.5 Å of the defect's middle, and relaxed 12 ways through, of which 2 had their minima relaxed in DFT. The minima and tops given here were then relaxed in r²SCAN+rVV10, with every atom free and the cell fixed, the tops by a climbing elastic band. The atom was also dropped into the widest channel in r²SCAN+rVV10 itself. The path is the lowest over all those hops, which may be joined through copies by symmetry. Hops that looked far lower than the highest weren't climbed. No path was tried on which the atom stays behind in place of one of the sheet's, so a lower route may exist.", "lab_check": "The barriers are unchecked, as we found no measured one for a metal's passage through a known opening. Against related measurements, mostly on supported sheets or bulk crystals, r²SCAN+rVV10 missed two of our marks. Taking a top under the free atom's energy plus 0.3 eV as passable, it gave 4 of 5 reported outcomes (3 of them inferred with DFT's help), but not the only one that was blocked, Au at bilayer silica. For K on graphene it gave a binding 46% (0.46 eV) stronger, and a height just over 7% lower, than those on graphite, against marks of 25% and 7%. It met our marks on 6 bond lengths in graphene's holes (1.2% off on average; 4 are EXAFS fits of N-doped carbon powders) and on adatoms' sites and magnetism (5 of 6 right, but not Co's site).", "known_errors": "The search can miss a lower path or minimum. A second one, with other random starts and twice the effort, moved 5 of 58 random cases' barriers by over 0.1 eV: one down by 0.4 eV (53%), and four up by 8 to 14%. Another learned potential led DFT to a barrier over 0.1 eV lower in 2 of 27 (by 4 to 5%), and to such a deeper minimum in 1 of 28 (by 7% of its binding). Cells about twice as large moved 10 barriers by 0.05 eV on average (1.5% of their mean, but 45% of the smallest), and their binding energies by up to 7%, though the cases that depend most on the k-mesh weren't among them. In 4 cases VASP, on the same structures, differed by up to 0.02 eV in the barrier (at most 8%) and up to 0.13 eV in the binding energy (29% of that one).", "definitions": "A minimum counts if the guest has pulled none of the sheet's atoms from its place and lies within 3.3 Å of the defect's axis, or else only where no other was found. A landing is the lowest such one that an atom dropped from that side relaxed into, which can lie within the sheet, or at which the proposed paths stopped at over 0.5 Å from the middle on that side, if the way from there has the same top. A barrier is the path's top over that landing, so it leaves out the energy to get away again afterwards. The binding energy is the free atom's and the empty sheet's, less that of the deepest minimum that counts, which needn't lie on the path. A height is over the sheet's middle plane, as that lies about the atom. The solid metal is bcc Mo.", "empty_sheet": {"cell": "C72", "unstrained_lattice_constant_A": 2.455, "faces_are_alike": true, "widest_straight_channel_radius_to_the_nuclei_A": 1.5, "buckling_A": 1.22, "cell_moment_muB": {"r²SCAN+rVV10": 0.0, "HSE06+rVV10": 0.0, "rev-vdW-DF2": 0.0, "RPBE": 0.0}, "work_function_of_the_upper_face_eV": 4.31, "about": "This is the lowest form that was found from starts near the plain cut. One whose atoms have hopped to other sites could be lower.", "largest_move_as_the_opening_relaxed_A": 0.65}, "free_atom_moment_muB": {"r²SCAN+rVV10": 6.0, "HSE06+rVV10": 6.0, "rev-vdW-DF2": 6.0, "RPBE": 6.0}, "outcome": "In r²SCAN+rVV10 the cell's moment is 2 μB at the upper landing and 0 at the top, so the barrier assumes that the spin changes freely on the way. In its deepest minimum the guest has opened a bond of the sheet, and pushed one C 1.9 Å from its site. That minimum still counts, as each atom keeps at least half of its bonds.", "energies": {"barrier_from_above_eV": {"r²SCAN+rVV10": 2.98, "HSE06+rVV10": 3.18, "rev-vdW-DF2": 2.73, "RPBE": 2.76}, "binding_energy_eV": {"r²SCAN+rVV10": 1.6, "HSE06+rVV10": 1.31, "rev-vdW-DF2": 2.34, "RPBE": 1.36}, "top_over_the_free_atom_eV": {"r²SCAN+rVV10": 1.38, "HSE06+rVV10": 1.88, "rev-vdW-DF2": 0.39, "RPBE": 1.4}, "deepest_minimum_over_the_solid_metal_eV": {"r²SCAN+rVV10": 4.39}, "top_over_the_solid_metal_eV": {"r²SCAN+rVV10": 7.37}, "deepest_minimum_over_an_adatom_on_the_perfect_sheet_eV": {"r²SCAN+rVV10": -1.31, "HSE06+rVV10": -1.04, "rev-vdW-DF2": -1.98, "RPBE": -1.53}, "top_over_an_adatom_on_the_perfect_sheet_eV": {"r²SCAN+rVV10": 1.67, "HSE06+rVV10": 2.14, "rev-vdW-DF2": 0.75, "RPBE": 1.22}}, "agreement": {"barrier_from_above": "The 4 functionals span 0.45 eV (15% of r²SCAN+rVV10's value), and agree on the sign.", "binding_energy": "The 4 functionals span 1.03 eV (64% of r²SCAN+rVV10's value), and agree on the sign.", "top_over_the_free_atom": "The 4 functionals span 1.49 eV (108% of r²SCAN+rVV10's value), and agree on the sign."}, "rates": {"about": "log₁₀ of the passages a second of an atom at the upper landing, by Arrhenius's law with an assumed, and not calculated, attempt frequency of 10¹³ per second. It leaves out getting away on the far side, and the atom's leaving by easier ways.", "at_100_C": {"r²SCAN+rVV10": -27.2, "HSE06+rVV10": -29.9, "rev-vdW-DF2": -23.9, "RPBE": -24.3, "spread_in_decades": 6.1}, "at_400_C": {"r²SCAN+rVV10": -9.3, "HSE06+rVV10": -10.8, "rev-vdW-DF2": -7.4, "RPBE": -7.7, "spread_in_decades": 3.4}}, "landing_from_above": {"height_A": 1.32, "nearest_neighbours_A": {"C": [1.97, 1.97, 2.0, 2.03]}, "guest_hirshfeld_moment_muB": 1.35, "guest_bader_charge_e": 1.26, "sheet_bonds_opened": ["C–C from 1.47 to 2.53 Å", "C–C from 1.47 to 2.63 Å"], "largest_move_of_a_sheet_atom_A": 1.91, "cell_moment_muB": {"r²SCAN+rVV10": 2.0, "HSE06+rVV10": 2.0, "rev-vdW-DF2": 0.0, "RPBE": 0.0}, "work_function_of_the_upper_face_eV": 4.17}, "top_of_the_path": {"height_A": 0.87, "nearest_neighbours_A": {"C": [1.97, 1.97, 2.04, 2.05, 2.31]}, "guest_hirshfeld_moment_muB": 0.15, "guest_bader_charge_e": 1.43, "sheet_bonds_opened": ["C–C from 1.47 to 3.56 Å", "C–C from 1.47 to 2.81 Å"], "largest_move_of_a_sheet_atom_A": 2.63, "cell_moment_muB": {"r²SCAN+rVV10": 0.0, "HSE06+rVV10": 0.0, "rev-vdW-DF2": 0.0, "RPBE": 0.0}, "work_function_of_the_upper_face_eV": 4.52, "energy_of_bending_the_sheet_alone_eV": 9.57}, "path": {"about": "From above to below, in r²SCAN+rVV10, without the finer mesh. Energies count from the landing from above, and the images' include the smearing's entropy.", "steps": [{"minimum_eV": 0.0, "height_A": 1.32, "nearest_neighbours_A": {"C": [1.97, 1.97, 2.0, 2.03]}}, {"hop": "a copy of another by symmetry", "top_eV": 3.0, "images_height_A": [1.32, 1.27, 1.17, 0.87, 0.26, 0.23], "images_eV": [0.07, 0.07, 0.63, 3.0, 1.33, 0.74], "images_cell_moment_muB": [0.0, 0.0, 2.0, 0.0, 0.0, 0.0]}, {"minimum_eV": 0.74, "height_A": 0.23, "nearest_neighbours_A": {"C": [1.98, 2.0, 2.06, 2.12, 2.13, 2.27, 2.46, 2.49]}}, {"hop": "a copy of another by symmetry", "top_eV": 2.95, "images_height_A": [0.23, -0.24, -1.12, -0.78, -1.06], "images_eV": [0.74, 1.1, 2.96, 2.08, 2.08], "images_cell_moment_muB": [0, 0, 0, 0, 0]}, {"minimum_eV": 2.08, "height_A": -1.06, "nearest_neighbours_A": {"C": [2.06, 2.07, 2.13, 2.14, 2.24, 2.25]}}, {"hop": "a copy of another by symmetry", "top_eV": 2.57, "images_height_A": [-1.06, -1.23, -1.54, -1.89, -2.05], "images_eV": [2.08, 2.57, 0.67, 0.62, 0.5], "images_cell_moment_muB": [0.0, 2.0, 2.0, 4.0, 4.0]}, {"minimum_eV": 0.5, "height_A": -2.05, "nearest_neighbours_A": {"C": [2.14, 2.19]}}, {"hop": "climbed", "top_eV": 1.85, "images_height_A": [-2.05, -1.9, -1.86, -1.98, -2.21, -2.23, -1.56, -1.28, -1.32], "images_eV": [0.5, 0.64, 0.75, 0.54, 0.54, 1.62, 1.85, 0.08, 0.07], "images_cell_moment_muB": [4.0, 4.0, 4.0, 4.0, 4.0, 4.0, 2.0, 0.0, 0.0], "its_dips_relaxed": [{"minimum_eV": 0.5, "height_A": -2.05, "nearest_neighbours_A": {"C": [2.14, 2.19]}}]}, {"minimum_eV": 0.0, "height_A": -1.32, "nearest_neighbours_A": {"C": [1.97, 1.97, 2.0, 2.03]}}], "crosses_this_far_from_the_axis_A": 0.4, "higher_paths_tops_eV": [3.77]}, "structures": {"about": "Cartesian positions in Å, from r²SCAN+rVV10, of the guest and of 24 of the sheet's atoms about its way.", "cell": [[14.728, 0.0, 0.0], [-7.364, 12.755, 0.0], [0.0, 0.0, 14.0]], "empty": ["C -0.31 -0.54 -0.22", "C 0.31 0.54 0.22", "C -1.68 2.41 0.21", "C -0.36 1.84 0.38", "C 1.77 -3.87 -0.25", "C 0.36 -1.84 -0.38", "C 1.68 -2.41 -0.21", "C 1.77 0.61 0.38", "C 2.93 -0.25 0.21", "C 0.72 2.67 0.61", "C 1.95 1.96 0.61", "C 0.66 4.04 0.56", "C 2.92 -1.69 0.00", "C 4.24 0.40 0.25", "C 3.17 2.60 0.56", "C -4.24 -0.40 -0.25", "C -3.17 -2.60 -0.55", "C -2.93 0.25 -0.21", "C -1.77 -0.61 -0.38", "C -2.92 1.69 0.00", "C -0.66 -4.04 -0.55", "C 0.59 -4.66 -0.37", "C -1.95 -1.96 -0.61", "C -0.72 -2.67 -0.61"], "landing_from_above": ["Mo 0.97 -0.58 1.93", "C -0.95 -0.18 1.55", "C -0.33 0.98 1.78", "C -1.79 2.53 0.50", "C -0.50 2.06 0.89", "C 1.86 -3.94 0.03", "C 0.58 -1.95 0.58", "C 1.84 -2.54 0.30", "C 1.96 0.47 0.60", "C 3.10 -0.33 0.31", "C 0.68 2.61 0.37", "C 1.90 1.85 0.31", "C 0.65 3.94 -0.06", "C 3.07 -1.78 0.27", "C 4.33 0.36 0.05", "C 3.10 2.50 -0.05", "C -4.29 -0.38 0.07", "C -3.08 -2.54 -0.13", "C -3.09 0.30 0.43", "C -1.99 -0.57 0.72", "C -3.02 1.75 0.45", "C -0.61 -3.94 -0.12", "C 0.63 -4.64 -0.12", "C -1.90 -1.89 0.25", "C -0.64 -2.57 0.22"], "top_of_the_path": ["Mo 0.33 -0.72 1.37", "C -1.34 -0.01 2.14", "C -0.57 1.05 1.81", "C -1.82 2.56 0.43", "C -0.56 2.04 0.88", "C 1.85 -3.92 -0.28", "C 0.58 -1.85 -0.22", "C 1.83 -2.49 -0.16", "C 1.87 0.39 0.58", "C 3.07 -0.34 0.26", "C 0.67 2.57 0.44", "C 1.88 1.80 0.42", "C 0.65 3.93 0.06", "C 3.06 -1.77 0.05", "C 4.31 0.35 0.15", "C 3.10 2.48 0.14", "C -4.22 -0.39 0.10", "C -3.06 -2.54 -0.19", "C -2.96 0.29 0.33", "C -1.78 -0.55 0.46", "C -2.99 1.76 0.36", "C -0.61 -3.97 -0.39", "C 0.64 -4.65 -0.38", "C -1.85 -1.87 -0.03", "C -0.62 -2.57 -0.27"]}, "run_times": ["relaxation with r²SCAN+rVV10 in our DFT code (2 atoms): 4 s on 8 vCPUs (AMD EPYC).", "starting structures, relaxed by the learned potential PET-MAD-S 1.6 (72 atoms): 119 s on 4 vCPUs (AMD EPYC).", "r²SCAN+rVV10 relaxations in our DFT code, with searches for lower electronic states, 19 runs (72 to 73 atoms): 77 to 467 s each on 16 vCPUs (AMD EPYC).", "a search for resting places and paths, by the learned potential PET-MAD-S 1.6 (73 atoms): 2,537 s on 8 vCPUs (AMD EPYC).", "r²SCAN+rVV10 climbing elastic band in our DFT code, with a search for lower electronic states at its top, 8 runs (73 atoms): 427 to 1,827 s each on 16 vCPUs (AMD EPYC).", "single points in our DFT code, with searches for lower electronic states, by r²SCAN+rVV10, rev-vdW-DF2, RPBE, 4 runs (1 to 73 atoms): 29 to 321 s each on 16 vCPUs (AMD EPYC).", "HSE06+rVV10 single point in our DFT code, started from r²SCAN+rVV10's, with searches for lower electronic states, 3 runs (1 to 73 atoms): 16 to 40 s each on one H200.", "single points in our DFT code, with searches for lower electronic states, by r²SCAN+rVV10 (72 atoms): 117 s on 16 vCPUs (AMD EPYC).", "HSE06+rVV10 single point in our DFT code, started from r²SCAN+rVV10's, with searches for lower electronic states (72 atoms): 33 s on one H100.", "r²SCAN+rVV10 relaxation of the solid metal in our DFT code (1 atoms): 9 s on 8 vCPUs (AMD EPYC)."]}